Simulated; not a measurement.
{"material": "amorphous Hf₇₆Y₁₈Si₆ oxide", "family": "amorphous high-κ oxides", "design": {"base": "Hf", "second": "Si", "second_percent": 6, "third": "Y", "third_percent": 18, "fourth": null, "fourth_percent": 0, "nitrogen": 0}, "nominal_atomic_percent": {"Hf": 26.12, "O": 65.64, "Si": 2.06, "Y": 6.19}, "method": "One cell of this glass, which learned potentials quenched from the melt and DFT then relaxed. One cell's values scatter about the glass's. Springs kept the hot anions from pairing. So fast a quench leaves more disorder than a real glass has, and the composition may really crystallise or unmix. VASP then calculated the cells in r²SCAN+rVV10 at one k-point, without spin. A cell counts as relaxed if no force is over 0.15 eV/Å. A learned potential proposes how the ions follow a strain or a field, and directions in which it slides are pinned. That can leave one cell's modulus a fifth too high. The moduli are Voigt's averages, an upper bound. Neighbours are counted within 1.32 times the cation's usual distance to its three nearest anions, and their means are over the cations. The mean bond length averages each kind of bond's median. The formation energy is from the elements' crystals and molecules, whose runs had their own cutoff and k-meshes, with no correction. The electrons' responses are plain r²SCAN's. The spectrum is of independent electrons on a finer mesh, with the empty bands raised by HSE06's shift. Tauc's line is fitted where α is 30,000 to 200,000 per cm, and no gap is given where it ends well below the cells' lowest transitions. The index is at 633 nm, from ε∞ in a finite field, with that spectrum's dispersion.", "check_against_measurements": {"summary": "Against measurements on dense films and bulk glasses of oxides and oxynitrides, this method's mean error, and its root-mean-square error in a change, were: density 1% low and 5% (45 cases); Young's modulus 18% low and 21% (29 cases); index 1% high and 3% (34 cases); dielectric constant κ 3% low and 37% (76 cases); Tauc gap 13% low and 23% (31 cases, and 1 with no value). Over amorphous materials of all sorts, they were 1% high and 2% for 50 bond lengths, and 1% high and 13% for 53 coordination numbers. No formation energy or thermal conductivity was compared.", "properties": {"density": {"bar": "met", "least_change_taken_as_resolved": "12%"}, "Young's modulus": {"bar": "missed, with an error in a change of 21% (23% among films), against a bar of 11% and 64% for predicting no change", "least_change_taken_as_resolved": "26%"}, "refractive index": {"bar": "missed, with an error in a change of 4.1% among films, against a bar of 3.5% and 19% for predicting no change", "least_change_taken_as_resolved": "7%"}, "dielectric constant κ": {"bar": "missed, with an error in a change of 37% (45% among films), against a bar of 15% and 90% for predicting no change", "least_change_taken_as_resolved": "57%"}, "Tauc gap": {"bar": "missed, with an error in a change of 23%, against a bar of 9% and 39% for predicting no change", "least_change_taken_as_resolved": "26%"}, "mean bond length": {"bar": "missed, with an error in a change of 2.7% among films, against a bar of 2% and 22% for predicting no change", "least_change_taken_as_resolved": "4%"}, "mean coordination number": {"bar": "missed, with an error in a change of 13% (15% among films), against a bar of 10% and 69% for predicting no change", "least_change_taken_as_resolved": "17%"}}}, "atoms_in_the_cell": {"Hf": 26, "O": 65, "Si": 2, "Y": 6}, "density_g_per_cm3": 8.442, "youngs_modulus_gpa": 134.264, "mean_coordination": 6.265, "mean_bond_length_angstrom": 2.133, "formation_energy_ev_per_atom": -3.726, "bulk_modulus_gpa": 132.534, "shear_modulus_gpa": 50.431, "failures": [], "structure_from_the_learned_potential": {"cubic_cell_side_angstrom": 10.764, "positions_angstrom": {"Hf": [[3.562, 6.665, 3.377], [5.604, 1.263, 4.786], [2.347, 3.45, 4.476], [7.017, 2.259, 7.758], [3.231, 5.462, 6.885], [2.104, 1.306, 10.694], [10.33, 6.436, 9.848], [2.196, 10.25, 5.267], [8.854, 10.246, 4.126], [0.479, 8.245, 3.02], [0.034, 4.469, 7.337], [6.118, 4.605, 4.803], [4.929, 7.399, 10.708], [8.19, 8.365, 1.151], [9.181, 3.234, 4.724], [9.611, 2.526, 10.525], [2.422, 4.467, 9.922], [7.535, 9.567, 7.006], [0.62, 1.164, 2.911], [5.561, 4.298, 9.697], [10.555, 1.062, 7.724], [0.058, 9.578, 10.731], [0.609, 4.835, 2.104], [10.284, 8.2, 6.812], [8.798, 6.709, 4.274], [7.953, 5.151, 1.624]], "O": [[1.635, 6.59, 2.655], [10.014, 4.303, 9.222], [0.986, 5.437, 0.185], [5.988, 6.289, 9.384], [5.523, 0.608, 1.141], [3.971, 5.513, 10.751], [7.438, 6.855, 2.531], [8.423, 8.204, 8.088], [5.999, 8.252, 6.931], [8.871, 9.761, 10.717], [1.908, 1.423, 4.52], [2.563, 4.153, 2.555], [4.142, 7.818, 1.795], [8.866, 1.926, 8.678], [0.361, 3.38, 3.635], [0.187, 10.193, 4.403], [3.542, 7.377, 7.366], [5.734, 2.27, 9.3], [1.687, 0.61, 7.11], [5.131, 5.117, 6.416], [9.789, 4.957, 5.561], [4.282, 8.809, 9.581], [9.557, 4.091, 1.072], [6.395, 8.695, 0.364], [0.223, 10.194, 1.937], [8.039, 1.73, 0.776], [2.58, 1.101, 1.942], [9.89, 5.949, 2.764], [9.619, 10.279, 6.999], [3.873, 4.186, 8.436], [1.598, 5.544, 8.287], [2.111, 9.975, 0.064], [7.108, 4.202, 8.344], [8.527, 6.522, 0.038], [3.831, 9.757, 6.558], [7.285, 2.971, 5.661], [4.235, 0.026, 4.163], [6.418, 2.011, 2.99], [7.615, 10.41, 2.458], [2.329, 8.985, 3.589], [1.545, 2.754, 9.138], [6.337, 4.222, 0.816], [5.223, 1.732, 6.677], [1.36, 8.873, 6.563], [0.186, 0.689, 9.71], [8.564, 8.546, 5.458], [3.454, 2.933, 0.117], [0.442, 2.17, 1.036], [9.914, 6.325, 7.717], [10.68, 7.416, 4.892], [7.245, 0.082, 5.292], [1.972, 3.672, 6.494], [6.907, 0.198, 8.208], [4.414, 7.706, 4.858], [4.383, 2.991, 4.377], [7.916, 4.383, 3.546], [10.161, 2.616, 6.493], [3.48, 0.603, 9.241], [7.282, 6.097, 5.455], [5.051, 5.274, 3.207], [0.399, 8.279, 9.069], [9.174, 8.539, 3.038], [9.423, 1.431, 3.715], [10.563, 7.802, 0.895], [2.721, 5.483, 4.937]], "Si": [[4.483, 8.272, 6.359], [6.995, 1.015, 1.8]], "Y": [[3.746, 10.013, 2.169], [4.553, 3.309, 2.005], [2.492, 9.341, 8.484], [5.547, 10.686, 9.827], [3.319, 2.09, 7.706], [7.287, 6.344, 7.66]]}}, "structure_relaxed_by_dft": {"cubic_cell_side_angstrom": 10.724, "positions_angstrom": {"Hf": [[3.554, 6.615, 3.352], [5.602, 1.238, 4.78], [2.341, 3.44, 4.46], [6.992, 2.249, 7.727], [3.212, 5.452, 6.857], [2.102, 1.309, 10.661], [10.274, 6.426, 9.808], [2.2, 10.203, 5.229], [8.848, 10.199, 4.109], [0.477, 8.17, 2.994], [0.026, 4.452, 7.3], [6.092, 4.573, 4.786], [4.908, 7.375, 10.658], [8.13, 8.367, 1.173], [9.146, 3.212, 4.699], [9.591, 2.531, 10.474], [2.392, 4.461, 9.873], [7.524, 9.524, 6.992], [0.624, 1.179, 2.899], [5.523, 4.277, 9.66], [10.532, 1.068, 7.71], [0.054, 9.545, 10.691], [0.592, 4.783, 2.085], [10.267, 8.167, 6.785], [8.758, 6.665, 4.26], [7.9, 5.146, 1.607]], "O": [[1.634, 6.53, 2.625], [9.956, 4.3, 9.191], [0.952, 5.414, 0.179], [5.984, 6.266, 9.366], [5.488, 0.658, 1.148], [3.933, 5.507, 10.684], [7.383, 6.846, 2.529], [8.417, 8.174, 8.086], [5.994, 8.214, 6.914], [8.826, 9.717, 10.657], [1.904, 1.416, 4.512], [2.554, 4.116, 2.54], [4.108, 7.768, 1.776], [8.839, 1.923, 8.646], [0.353, 3.367, 3.647], [0.195, 10.163, 4.391], [3.539, 7.355, 7.355], [5.695, 2.258, 9.26], [1.683, 0.584, 7.093], [5.107, 5.103, 6.396], [9.75, 4.945, 5.53], [4.268, 8.792, 9.539], [9.495, 4.069, 1.073], [6.328, 8.71, 0.408], [0.187, 10.191, 1.923], [8.018, 1.715, 0.759], [2.59, 1.111, 1.943], [9.853, 5.938, 2.733], [9.608, 10.244, 6.982], [3.844, 4.17, 8.396], [1.578, 5.542, 8.254], [2.108, 9.938, 0.094], [7.082, 4.18, 8.313], [8.472, 6.509, 0.047], [3.838, 9.731, 6.526], [7.252, 2.943, 5.64], [4.227, 0.019, 4.132], [6.432, 2.013, 3.006], [7.586, 10.36, 2.439], [2.316, 8.938, 3.553], [1.5, 2.745, 9.077], [6.296, 4.188, 0.816], [5.209, 1.704, 6.662], [1.384, 8.82, 6.521], [0.171, 0.709, 9.719], [8.555, 8.503, 5.448], [3.438, 2.931, 0.094], [0.477, 2.241, 1.051], [9.876, 6.299, 7.678], [10.658, 7.378, 4.859], [7.244, 0.075, 5.283], [1.956, 3.662, 6.473], [6.902, 0.201, 8.188], [4.404, 7.669, 4.834], [4.373, 2.963, 4.384], [7.895, 4.399, 3.547], [10.111, 2.6, 6.463], [3.456, 0.606, 9.215], [7.245, 6.072, 5.446], [5.034, 5.224, 3.184], [0.402, 8.261, 9.022], [9.143, 8.499, 3.031], [9.38, 1.429, 3.681], [10.536, 7.771, 0.89], [2.694, 5.464, 4.911]], "Si": [[4.48, 8.239, 6.335], [6.98, 1.022, 1.797]], "Y": [[3.745, 9.952, 2.133], [4.529, 3.221, 1.996], [2.484, 9.312, 8.441], [5.53, 10.66, 9.795], [3.31, 2.08, 7.669], [7.277, 6.311, 7.639]]}}, "run_times": ["melt and quench on the learned potential PET-MAD-S 1.6 (with VASP's single points, to correct its pressure), 6 runs (99 atoms): 6,061 to 10,644 s each on 4 vCPUs (AMD EPYC).", "r²SCAN+rVV10 relaxation in VASP, 6 runs (99 atoms): 256 to 826 s each on 16 vCPUs (AMD EPYC, Intel Xeon).", "r²SCAN response to a field in VASP, 4 runs (99 atoms): 1,129 to 1,822 s each on 16 vCPUs (AMD EPYC, Intel Xeon).", "r²SCAN+rVV10 force constants in VASP, 4 runs (99 atoms): 522 to 1,160 s each on 16 vCPUs (AMD EPYC, Intel Xeon).", "r²SCAN+rVV10 elastic constants in VASP, 6 runs (99 atoms): 794 to 1,313 s each on 16 vCPUs (AMD EPYC, Intel Xeon).", "HSE06 levels in VASP, 4 runs (99 atoms): 182 to 352 s each on 16 vCPUs (AMD EPYC, Intel Xeon).", "r²SCAN optical spectrum in VASP, 4 runs (99 atoms): 310 to 835 s each on 16 vCPUs (AMD EPYC)."]}